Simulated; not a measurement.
{"material": "amorphous La₂Hf₂O₇", "defect": "S in place of O", "method": "These results are calculated by density functional theory, in the hybrid HSE06 unless a key names another functional. The film is modelled by 6 periodic cells, with no surface, which were chosen from 8 for a low energy and a wide gap. First the learned potential PET-MAD-S 1.6 quenched them from the melt at about 80 K/ps, with springs to keep hot anions from pairing. r²SCAN then aged each by keeping whichever of over 100 local disturbances lowered it, and r²SCAN+rVV10 relaxed it to zero stress. Plain r²SCAN then relaxed its atoms once more. Each site is a random O atom of a cell. The film only relaxes about the defect, and isn't melted or annealed with it, so an impurity that was there during growth may be bonded otherwise. Our plane-wave PAW DFT code relaxed each charge at fixed volume and spin, first in r²SCAN (500 eV) from distorted starts and from the neighbouring charges' structures, and then in HSE06 (450 eV) from the best of those, at Γ. Spin–orbit coupling and zero-point motion are left out. Charged cells have Kumagai and Oba's correction, and vertical levels that of Gake et al., both in our own code, with the film's dielectric constants from perturbation theory in r²SCAN, at Γ in one to three of its cells.", "known_error": "In our tests, mostly on vacancies, H and main-group guests in oxides and nitrides, a site's thermodynamic level in HSE06 moved by 0.05 eV in VASP at the same structures (root mean square), by 0.2 in a cell four times as large, and by 0.2 with 60% more starts, which moved a mean of six sites by 0.1. Most hardly moved, and a few by 1 eV or more. Those starts moved HSE06's vertical levels by 0.4 eV, and formation energies in both HSE06 and r²SCAN by 0.2, apart from two sites in Si₃N₄. Where we compared them, HSE06's gaps of such cells lay from about 1.5 eV under measured ones (SiO₂ and AlN) to about 1 over (Nb₂O₅), so whether a level near an edge is in a real film's gap isn't settled.", "check_against_measurements": "In HSE06, eleven vertical levels in amorphous oxides were 0.9 eV from measured absorption, photoemission and detrapping energies (root mean square), which misses our bar of 0.6, though an absorption also has the attraction that these leave out. The error in a change was 1.2 eV, against 2.1 for predicting none. HSE06's thermodynamic levels in two silicate glasses failed against redox potentials in melts: under 80% of pairs were in order, and changes were worse than predicting none. A melt compensates each charge and these cells don't, and the errors follow the defect's charge, by about 1 eV for each unit.", "definitions": "A level is the Fermi level at which two relaxed charges are equal in energy, whatever barrier lies between them. A vertical level keeps the atoms of its first charge, and has no attraction between electron and hole. Each method's edges are its own highest filled and lowest empty levels of the same cell with nothing added. They can be tail states, and they and the film's own traps can lie on the miscoordinated atoms that a fast quench leaves. U is the level at which a charge gains an electron less that at which it loses one. It is given only at sites where every carrier is on or beside the defect, so its mean needn't be the difference of the mean levels. A carrier counts as spread if under about half of it lies in a sphere of 15 atoms' volume. So small a cell can't hold a shallow, hydrogen-like state. A state with no unpaired electron is spin-restricted. Each method has its own state of each charge, which is the lowest that it found, except that one with a spread carrier has to be 0.7 eV lower to count, and one with a carrier trapped elsewhere 0.5 eV. Charges that weren't tried can be lower, as the film itself can trap further carriers. A bond is any contact within 0.45 Å of the covalent radii's sum that no third atom bridges at over 80°. Formation energies have the Fermi level at the method's own valence edge, and exchange atoms with orthorhombic S₈ and O₂ molecules. They leave out what the glass itself gained, where undoing the defect shows a gain.", "charges_tried": ["+2", "+1", "0", "−1"], "sites": 6, "levels": [{"charges": "+2/+1", "above_valence_edge_in_hse06_ev": {"mean": 2.77, "standard_deviation": 0.42, "sites": 6}, "below_conduction_edge_in_hse06_ev": {"mean": 2.56, "standard_deviation": 0.48, "sites": 6}, "above_valence_edge_by_site_in_hse06_ev": [2.76, 3.2, 3.34, 2.56, 2.52, 2.26], "above_valence_edge_in_r2scan_ev": {"mean": 1.85, "standard_deviation": 0.41, "sites": 6}}, {"charges": "+1/0", "above_valence_edge_in_hse06_ev": {"mean": 1.34, "standard_deviation": 0.42, "sites": 6}, "below_conduction_edge_in_hse06_ev": {"mean": 3.99, "standard_deviation": 0.43, "sites": 6}, "above_valence_edge_by_site_in_hse06_ev": [1.02, 1.33, 2.12, 1.03, 1.1, 1.46], "above_valence_edge_in_r2scan_ev": {"mean": 0.69, "standard_deviation": 0.4, "sites": 6}}, {"charges": "0/−1", "above_valence_edge_in_hse06_ev": {"mean": 4.82, "standard_deviation": 0.28, "sites": 6}, "below_conduction_edge_in_hse06_ev": {"mean": 0.51, "standard_deviation": 0.25, "sites": 6}, "above_valence_edge_by_site_in_hse06_ev": [5.0, 4.41, 5.03, 4.58, 5.13, 4.75], "above_valence_edge_where_all_carriers_are_on_or_beside_the_defect_in_hse06_ev": {"mean": 4.98, "standard_deviation": 0.16, "sites": 4}, "above_valence_edge_in_r2scan_ev": {"mean": 3.91, "standard_deviation": 0.27, "sites": 6}, "notes_on_hse06": ["At 4 of the 6 sites the spin changes on the atoms beside the S, and hardly on the S itself.", "At 2 of the 6 sites a carrier lies mainly on the film's atoms beyond the defect's first neighbours at charge −1, in a trap that the film has anyway or that the defect made."]}, {"charges": "+2/0", "above_valence_edge_in_hse06_ev": {"mean": 2.06, "standard_deviation": 0.37, "sites": 6}, "below_conduction_edge_in_hse06_ev": {"mean": 3.27, "standard_deviation": 0.42, "sites": 6}, "above_valence_edge_by_site_in_hse06_ev": [1.89, 2.27, 2.73, 1.79, 1.81, 1.86], "above_valence_edge_in_r2scan_ev": {"mean": 1.27, "standard_deviation": 0.35, "sites": 6}}], "vertical_levels": [{"from_charge": "+2", "to_charge": "+1", "above_valence_edge_in_hse06_ev": {"mean": 4.78, "standard_deviation": 0.18, "sites": 2}, "below_conduction_edge_in_hse06_ev": {"mean": 0.63, "standard_deviation": 0.12, "sites": 2}, "above_valence_edge_by_site_in_hse06_ev": [null, null, null, null, 4.9, 4.66], "notes_on_hse06": ["At 4 of the 6 sites there is no value, as a carrier lay away from the defect, the orbital nearest the gap wasn't the defect's, the changed state wasn't found on it, or a calculation failed. The mean leaves such sites out."]}, {"from_charge": "+1", "to_charge": "+2", "above_valence_edge_in_hse06_ev": {"mean": -0.16, "standard_deviation": 0.35, "sites": 6}, "below_conduction_edge_in_hse06_ev": {"mean": 5.49, "standard_deviation": 0.39, "sites": 6}, "above_valence_edge_by_site_in_hse06_ev": [-0.22, -0.1, 0.51, -0.49, -0.35, -0.32], "notes_on_hse06": ["At 5 of the 6 sites it lies within the valence band."]}, {"from_charge": "+1", "to_charge": "0", "above_valence_edge_in_hse06_ev": {"mean": 2.97, "standard_deviation": 0.4, "sites": 6}, "below_conduction_edge_in_hse06_ev": {"mean": 2.36, "standard_deviation": 0.44, "sites": 6}, "above_valence_edge_by_site_in_hse06_ev": [3.12, 2.92, 3.67, 2.53, 2.68, 2.92]}, {"from_charge": "0", "to_charge": "+1", "above_valence_edge_in_hse06_ev": {"mean": 0.32, "standard_deviation": 0.33, "sites": 5}, "below_conduction_edge_in_hse06_ev": {"mean": 5.02, "standard_deviation": 0.36, "sites": 5}, "above_valence_edge_by_site_in_hse06_ev": [null, 0.17, 0.88, 0.05, 0.13, 0.4], "notes_on_hse06": ["At 1 of the 6 sites there is no value, as a carrier lay away from the defect, the orbital nearest the gap wasn't the defect's, the changed state wasn't found on it, or a calculation failed. The mean leaves such sites out."]}, {"from_charge": "−1", "to_charge": "0", "above_valence_edge_in_hse06_ev": {"mean": 4.0, "standard_deviation": 0.33, "sites": 4}, "below_conduction_edge_in_hse06_ev": {"mean": 1.35, "standard_deviation": 0.34, "sites": 4}, "above_valence_edge_by_site_in_hse06_ev": [4.01, null, 4.3, null, 4.16, 3.54], "notes_on_hse06": ["At 2 of the 6 sites there is no value, as a carrier lay away from the defect, the orbital nearest the gap wasn't the defect's, the changed state wasn't found on it, or a calculation failed. The mean leaves such sites out."]}], "u_by_charge_in_hse06_ev": {"+1": {"mean": -1.43, "standard_deviation": 0.38, "sites": 6}, "0": {"mean": 3.55, "standard_deviation": 0.54, "sites": 4}}, "states_in_hse06": [{"charge": "+2", "sites_by_where_its_carriers_lie": {"on or beside the defect": 6}, "sites_where_it_is_the_lowest_of_the_charges_tried_somewhere_in_the_gap": 6, "sites_by_unpaired_electrons": {"0": 6}, "sites_with_a_new_bond_between_anions": {"O–S": 6}, "bonds_of_the_added_S": {"La": {"mean_number": 2.3, "mean_length_angstrom": 2.99}, "O": {"mean_number": 1.0, "mean_length_angstrom": 1.69}, "Hf": {"mean_number": 0.3, "mean_length_angstrom": 2.85}}, "formation_energy_in_r2scan_ev": {"mean": 0.65, "standard_deviation": 0.59, "sites": 6}}, {"charge": "+1", "sites_by_where_its_carriers_lie": {"on or beside the defect": 6}, "sites_where_it_is_the_lowest_of_the_charges_tried_somewhere_in_the_gap": 0, "sites_by_unpaired_electrons": {"1": 6}, "sites_by_element_with_most_spin": {"S": 5, "O": 1}, "spin_on_the_added_S_where_the_state_has_unpaired_electrons": {"mean": 0.51, "standard_deviation": 0.08, "sites": 6}, "bonds_of_the_added_S": {"La": {"mean_number": 3.0, "mean_length_angstrom": 2.97}, "Hf": {"mean_number": 1.3, "mean_length_angstrom": 2.71}}, "formation_energy_in_r2scan_ev": {"mean": 2.51, "standard_deviation": 0.7, "sites": 6}}, {"charge": "0", "sites_where_it_is_the_lowest_of_the_charges_tried_somewhere_in_the_gap": 6, "sites_by_unpaired_electrons": {"0": 6}, "bonds_of_the_added_S": {"La": {"mean_number": 3.0, "mean_length_angstrom": 2.88}, "Hf": {"mean_number": 1.5, "mean_length_angstrom": 2.66}}, "formation_energy_in_r2scan_ev": {"mean": 3.19, "standard_deviation": 0.87, "sites": 6}}, {"charge": "−1", "sites_by_where_its_carriers_lie": {"on or beside the defect": 4, "some trapped elsewhere in the film": 2}, "sites_where_it_is_the_lowest_of_the_charges_tried_somewhere_in_the_gap": 6, "sites_by_unpaired_electrons": {"1": 6}, "sites_by_element_with_most_spin": {"Hf": 4, "La": 2}, "the_guests_spin_and_bonds_are_of": "the 4 of these sites with no carrier elsewhere", "spin_on_the_added_S_where_the_state_has_unpaired_electrons": {"mean": 0.06, "standard_deviation": 0.02, "sites": 4}, "bonds_of_the_added_S": {"La": {"mean_number": 3.2, "mean_length_angstrom": 2.92}, "Hf": {"mean_number": 1.5, "mean_length_angstrom": 2.67}}, "formation_energy_in_r2scan_ev": {"mean": 7.1, "standard_deviation": 0.86, "sites": 6}}], "film": {"cells": 6, "atoms_in_a_cell": {"Hf": 20, "La": 20, "O": 70}, "atoms_of_all_its_cells_by_number_of_bonds_in_r2scan": {"Hf": {"5": 11, "6": 97, "7": 12}, "La": {"5": 4, "6": 22, "7": 49, "8": 41, "9": 4}, "O": {"2": 1, "3": 117, "4": 283, "5": 19}}, "density_in_r2scan_rvv10_g_per_cm3": 7.65, "static_dielectric_constant_in_r2scan": 21.95, "electronic_dielectric_constant_in_r2scan": 4.19, "gap_in_hse06_ev": 5.33, "gap_in_r2scan_ev": 4.24, "cells_found_to_trap_one_hole_stably_with_nothing_added_in_hse06": "6 of 6", "level_of_that_hole_above_valence_edge_in_hse06_ev": {"mean": 0.78, "standard_deviation": 0.09, "sites": 6}, "cells_found_to_trap_one_electron_stably_with_nothing_added_in_hse06": "6 of 6", "level_of_that_electron_above_valence_edge_in_hse06_ev": {"mean": 4.6, "standard_deviation": 0.2, "sites": 6}}, "run_times": ["a batch of r²SCAN relaxations in our DFT code, 119 runs (110 atoms): 16 to 938 s each on 16 vCPUs (AMD EPYC).", "a batch of HSE06 relaxations in our DFT code, 39 runs (2 to 110 atoms): 22 to 1,494 s each on 16 vCPUs (AMD EPYC).", "a batch of HSE06 single points in our DFT code, 6 runs (110 atoms): 282 to 501 s each on 16 vCPUs (AMD EPYC)."]}